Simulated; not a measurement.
{"formula": "LaTi0.625Sc0.375O3", "space_group": "Pnma", "property": "random alloy", "of": {"alloy": "LaTi1-xScxO3", "x": 0.375}, "method": {"name": "r²SCAN+U (U = 1.4 eV on Ti) on a special quasirandom cell of 80 atoms, at 0 K and without the entropy of mixing; the gap is HSE06's without spin–orbit coupling, from that cell's highest filled level to its lowest empty one", "program": "The DFT code, and icet 4.0 for the arrangement", "known_error": "In our tests on seven magnetic oxides of Ti or V, HSE06's gap was 0.9 to 2.2 eV wider than the measured one."}, "notes": ["The gap is that of one small arrangement, whose outermost levels may lie on a few atoms, so it can differ in a larger cell.", "HSE06 can hold up the moments of an open d shell, and open a false gap in a compound that is really a metal, or make a real gap far too wide.", "r²SCAN+U can choose the wrong magnetic order for an end member, or give one to a crystal that really has none.", "The distances are means over each shared site's 6 nearest atoms.", "The formation energy is relative to double hcp La, hcp Sc (ferromagnetic in r²SCAN, unlike the real metal; the moments lower that metal by about 40 meV per Sc atom), Ti's fitted energy and O₂'s fitted energy."], "caution": "Some of these results are doubtful; see the notes after them.", "structure": {"cell": {"a": 5.707, "b": 7.993, "c": 5.648}, "sites": [["La", "4c", 0.0495, 0.25, 0.4905], [{"Ti": 0.625, "Sc": 0.375}, "4a", 0, 0, 0], ["O", "4c", 0.4818, 0.25, 0.5906], ["O", "8d", 0.2018, 0.5463, 0.7073]], "relaxed_in": "r²SCAN+U", "starting_structure": "one between the relaxed LaTiO3 and LaScO3, both begun in the structure of LaTiO3, which is a measured one from the Crystallography Open Database"}, "values": {"band_gap_eV": 2.15, "mixing_energy_meV_per_atom": 3.3, "interaction_parameter_eV_per_shared_site": 0.07, "formation_energy_eV_per_atom": -3.703, "net_spin_moment_μB_per_atom": 0.0, "mean_sizes_of_spin_moments_in_atomic_spheres_μB": {"Ti": 0.65}, "density_g_per_cm3": 6.02, "volume_Å3_per_atom": 12.88, "volume_above_vegards_law_percent": 0.0, "mean_nearest_neighbour_distances_Å": {"Ti–O": 2.06, "Sc–O": 2.09}}, "ground_state": {"method": "r²SCAN+U", "program": "dft", "energy_above_hull_meV_per_atom": 3}, "notes_on_the_results": {"notes": ["The cell's spins were started in the antiferromagnetic order that was found for LaTiO3, with its ions' orbitals filled as in the end members. No other start was tried, so a lower state may exist, and a real alloy's spins may be disordered. The mixing energy is taken from each end member's own lowest state, which for LaScO3 has no moments.", "The search for the arrangement kept half of the Sc atoms on the sites of each direction of spin, as a random alloy has them on average. The cell is partly ordered, since its pairs' correlations miss a random alloy's by up to 0.56, so its mixing energy may differ from a random alloy's.", "A U can give moments to a compound with one d electron that really has none, as it does the metal SrVO₃, and VO₂, whose ions really pair. An end member here has similarly small moments, so the alloy's values may share that doubt.", "The structure is the supercell's average, in LaTiO3's symmetry, and the atoms lie up to 0.09 Å from its sites. A learned potential took the relaxation's first steps, and DFT finished it."]}, "run_times": {"this_property": ["r²SCAN+U single point, 11 runs (20 atoms): from 8 s (72 k-points, light settings) to 18 s (90 k-points, spin-polarised, light settings) on 4 vCPUs (AMD EPYC), summing to 2.7 min.", "r²SCAN+U single point, 21 runs (spin-polarised): from 9 s (20 atoms, 72 k-points, light settings) to 21 min (80 atoms, 48 k-points) on 16 vCPUs, summing to 28 min.", "r²SCAN+U search for the lowest filling of the orbitals, 2 runs (20 atoms, 18 k-points, spin-polarised, light settings): 11 to 94 s each on 4 vCPUs (AMD EPYC).", "r²SCAN+U relaxation, 4 runs (spin-polarised): from 22 s (20 atoms, 36 k-points, 8 steps) to 6.0 min (80 atoms, 12 k-points, 6 steps) on 16 vCPUs, summing to 7.7 min.", "r²SCAN+U single point with band energies, 4 runs (spin-polarised): from 21 s (20 atoms, 150 k-points, bands at 43 k-points) to 18 min (80 atoms, 48 k-points, bands at 30 k-points) on 16 vCPUs, summing to 33 min.", "The learned potential PET-MAD, first guess at the structure, which DFT may not use (20 atoms): 11 s on 4 vCPUs (AMD EPYC).", "r²SCAN single point, 3 runs (20 atoms): from 16 s (36 k-points, spin-polarised) to 19 s (150 k-points) on 4 vCPUs (AMD EPYC), summing to 52 s.", "r²SCAN relaxation, 2 runs (20 atoms, 5 steps): 16 s (24 k-points) and 17 s (36 k-points) on 4 vCPUs (AMD EPYC).", "r²SCAN single point with band energies, 3 runs (20 atoms, 150 k-points): from 9 s (bands at 19 k-points) to 12 s (bands at 72 k-points) on 16 vCPUs (AMD EPYC), summing to 31 s.", "The learned potential PET-OMat, relaxations of the shaken end members, with the choice of their supercell (80 atoms): 33 s on 4 vCPUs (Intel Xeon).", "icet and the learned potential PET-OMat, search for a special quasirandom structure, and its relaxation to start DFT from, 2 runs (80 atoms): 32 to 42 s each on 4 vCPUs.", "HSE06 single point with band energies (80 atoms, 8 k-points, bands at 1 k-point, spin-polarised): 10 min on 32 vCPUs (Intel Xeon).", "Together these used 24 vCPU-hours.", "Its runs, timed or not, include those on its pure end members."]}}